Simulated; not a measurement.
{"formula": "Tl3PmAc2Se6", "space_group": "C2/m", "property": "band gap", "method": {"name": "HSE06, without phonons or spin–orbit coupling, but for the values that name the coupling", "program": "our DFT code", "known_error": "In our tests on six semiconductors with 4f electrons in the core, HSE06's gap was narrower than the measured one, mostly an edge of absorption, by 0.35 eV on average and by up to 0.6."}, "notes": ["Real 4f levels can lie within the gap, and absorb light below it.", "Coordinates of k are in the reciprocal axes of the conventional cell.", "The remaining notes are on the crystal's structure and ground state.", "Pm is calculated as trivalent, with its 4f electrons held in the core, so their moment and levels are left out. Its PAW file is pslibrary's, regenerated with an added f projector that was set by agreement with VASP.", "The ground state's values with spin–orbit coupling are our DFT code's without it, plus the changes that VASP finds in r²SCAN, since our DFT code can't add it with our PAW files that hold 4f electrons in the core."], "values": {"band_gap_eV": 2.15, "gap_type": "indirect", "valence_top_at": "zone-boundary point k = (0, 0, 0.5)", "conduction_bottom_at": "zone-boundary point k = (0.5, 0.5, −0.5)", "least_direct_gap_eV": 2.36, "least_direct_gap_at": "zone-boundary point k = (0, 0, 0.5)", "band_gap_with_spin_orbit_eV": 2.11, "least_direct_gap_with_spin_orbit_eV": 2.22}, "structure": {"cell": {"a": 7.701, "b": 13.323, "c": 8.025, "beta": 108.61}, "sites": [["Tl", "2a", 0, 0, 0], ["Tl", "4g", 0, 0.3324, 0], ["Pm", "2d", 0, 0.5, 0.5], ["Ac", "4h", 0, 0.1665, 0.5], ["Se", "4i", 0.2539, 0, 0.7206], ["Se", "8j", 0.2321, 0.3403, 0.717]], "relaxed_in": "r²SCAN+rVV10", "starting_structure": "a calculated one from the Alexandria database"}, "ground_state": {"method": "r²SCAN+rVV10", "program": "our DFT code", "energy_above_hull_meV_per_atom": 25, "band_gap_eV": 1.84, "band_gap_with_spin_orbit_eV": 1.8, "magnetic_order_without_4f_moments": "none"}, "notes_on_the_results": {"notes": ["The gap with spin–orbit coupling is HSE06's, less the 0.04 eV that the coupling takes from the gap in VASP's r²SCAN on this structure. That is only an estimate. The least direct gap with it is estimated in the same way. The coupling can't be added in our DFT code, since our PAW files with 4f electrons in the core are only scalar-relativistic."]}, "run_times": {"this_property": ["Our DFT code, HSE06 single point with band energies (12 atoms, 3×3×3 k-mesh, bands at 8 k-points): 5.6 min on 32 vCPUs (Intel Xeon)."]}}